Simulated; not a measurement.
{"formula": "Ti7SiN8", "space_group": "Fm-3m", "property": "phonon spectrum", "method": {"name": "harmonic phonons by finite displacements in r²SCAN", "program": "The DFT code for the forces and phonopy 4.13 for the interpolation, with our own scripts for the force constants and sums", "known_error": "In our tests on crystals that r²SCAN makes metals without moments, the entropy at 298 K was typically 2% from the measured one and at worst 13% too low (13 crystals), the highest optical frequency at Γ, without any longitudinal shift, typically 4% and at worst 14% (14), and the zone's boundary wasn't tested."}, "notes": ["The force constants are from frozen waves at 3 distinct wavevectors, on a superlattice that is at least 11 Å across.", "The electrons are smeared by 0.15 eV, which weakens any anomaly that comes from the Fermi surface.", "The sums over the modes are given whether or not the crystal survives to each temperature, and leave out anharmonicity, thermal expansion and the electrons' part.", "The k-points can move a metal's low modes far: in our tests a denser mesh raised one by half in one metal, and made a large imaginary one real in another.", "An instability that the Fermi surface causes between the calculated wavevectors could be missed, as could a weak one to a uniform strain.", "The Debye temperature is that of a Debye spectrum with the same mean frequency, and can lie far from the usual one, which rests on the sound waves.", "The dispersion's lines are in the reciprocal axes of the conventional cell, and run from Γ up to the wave that doubles the primitive cell. A point with * is interpolated, which is least sure for the lowest branches, and can make a real mode imaginary."], "values": {"has_imaginary_modes": false, "highest_frequency_cm-1": 656, "optical_frequencies_at_gamma_cm-1": [183, 183, 183, 199, 199, 199, 219, 219, 241, 241, 241, 277, 277, 277, 279, 279, 279, 282, 397, 397, 421, 421, 421, 458, 458, 458, 553, 553, 553, 560, 560, 560, 571, 571, 571, 573, 573, 573, 594, 594, 594, 615, 656, 656, 656], "frequencies_at_zone_boundary_cm-1": {"X": [124, 181, 181, 186, 186, 191, 200, 205, 205, 239, 241, 241, 241, 246, 249, 249, 262, 284, 305, 305, 321, 341, 376, 385, 385, 390, 397, 434, 434, 520, 520, 546, 554, 554, 554, 554, 563, 573, 573, 577, 592, 593, 593, 619, 621, 626, 626, 637], "L": [168, 168, 170, 170, 200, 200, 203, 216, 220, 220, 226, 245, 245, 248, 248, 267, 290, 290, 295, 306, 335, 335, 376, 376, 404, 408, 408, 437, 437, 554, 554, 564, 567, 567, 567, 573, 573, 576, 579, 579, 588, 597, 615, 615, 619, 629, 629, 629]}, "dispersion_cm-1": {"(ζ, 0, 0)": {"ζ = 0": [0, 0, 0, 183, 183, 183, 199, 199, 199, 219, 219, 241, 241, 241, 277, 277, 277, 279, 279, 279, 282, 397, 397, 421, 421, 421, 458, 458, 458, 553, 553, 553, 560, 560, 560, 571, 571, 571, 573, 573, 573, 594, 594, 594, 615, 656, 656, 656], "ζ = 1/2*": [100, 100, 175, 184, 192, 192, 210, 213, 213, 213, 233, 236, 236, 239, 260, 264, 270, 270, 295, 295, 296, 381, 392, 400, 407, 407, 427, 444, 444, 546, 546, 557, 557, 563, 565, 568, 568, 571, 574, 574, 578, 594, 594, 606, 624, 641, 641, 648], "ζ = 1": [124, 181, 181, 186, 186, 191, 200, 205, 205, 239, 241, 241, 241, 246, 249, 249, 262, 284, 305, 305, 321, 341, 376, 385, 385, 390, 397, 434, 434, 520, 520, 546, 554, 554, 554, 554, 563, 573, 573, 577, 592, 593, 593, 619, 621, 626, 626, 637]}, "(ζ, ζ, 0)": {"ζ = 0": [0, 0, 0, 183, 183, 183, 199, 199, 199, 219, 219, 241, 241, 241, 277, 277, 277, 279, 279, 279, 282, 397, 397, 421, 421, 421, 458, 458, 458, 553, 553, 553, 560, 560, 560, 571, 571, 571, 573, 573, 573, 594, 594, 594, 615, 656, 656, 656], "ζ = 1/2*": [143, 144, 185, 186, 206, 206, 209, 211, 216, 222, 223, 231, 238, 241, 263, 263, 278, 282, 292, 303, 308, 375, 377, 384, 393, 406, 415, 428, 441, 546, 546, 554, 558, 567, 568, 568, 569, 572, 580, 582, 583, 591, 610, 612, 621, 629, 635, 635], "ζ = 1": [124, 181, 181, 186, 186, 191, 200, 205, 205, 239, 241, 241, 241, 246, 249, 249, 262, 284, 305, 305, 321, 341, 376, 385, 385, 390, 397, 434, 434, 520, 520, 546, 554, 554, 554, 554, 563, 573, 573, 577, 592, 593, 593, 619, 621, 626, 626, 637]}, "(ζ, ζ, ζ)": {"ζ = 0": [0, 0, 0, 183, 183, 183, 199, 199, 199, 219, 219, 241, 241, 241, 277, 277, 277, 279, 279, 279, 282, 397, 397, 421, 421, 421, 458, 458, 458, 553, 553, 553, 560, 560, 560, 571, 571, 571, 573, 573, 573, 594, 594, 594, 615, 656, 656, 656], "ζ = 1/4*": [97, 97, 161, 189, 189, 203, 203, 207, 210, 220, 220, 234, 236, 236, 266, 266, 274, 285, 285, 295, 298, 386, 386, 400, 415, 415, 430, 449, 449, 555, 555, 560, 561, 563, 563, 573, 573, 573, 573, 573, 581, 592, 601, 601, 622, 643, 647, 647], "ζ = 1/2": [168, 168, 170, 170, 200, 200, 203, 216, 220, 220, 226, 245, 245, 248, 248, 267, 290, 290, 295, 306, 335, 335, 376, 376, 404, 408, 408, 437, 437, 554, 554, 564, 567, 567, 567, 573, 573, 576, 579, 579, 588, 597, 615, 615, 619, 629, 629, 629]}}, "density_of_states": {"bin_width_cm-1": 40, "percent_of_modes": [0, 0, 1, 2, 7, 15, 10, 7, 1, 8, 7, 1, 0, 9, 19, 11, 1]}, "mean_frequency_cm-1": 399, "mean_frequency_by_element_cm-1": {"Ti": 255, "Si": 337, "N": 533}, "debye_temperature_of_the_mean_frequency_K": 765, "widest_gap_cm-1": 62, "branch_groups": [{"branches": 29, "range_cm-1": [0, 458], "kinetic_energy_percent": {"Ti": 70, "N": 20, "Si": 10}}, {"branches": 19, "range_cm-1": [520, 656], "kinetic_energy_percent": {"N": 96}}], "zero_point_energy_meV_per_atom": 74.2, "vibrational_free_energy_meV_per_atom": {"50 K": 74, "100 K": 74, "200 K": 68, "298 K": 56, "600 K": -16, "1000 K": -166}, "vibrational_entropy_J_per_K_mol_atoms": {"50 K": 0.3, "100 K": 2.2, "200 K": 8.7, "298 K": 15.0, "600 K": 29.7, "1000 K": 41.7}, "isochoric_heat_capacity_J_per_K_mol_atoms": {"50 K": 1.0, "100 K": 5.4, "200 K": 13.6, "298 K": 18.2, "600 K": 22.9, "1000 K": 24.2}, "isochoric_specific_heat_at_298_K_J_per_g_K": 0.612, "mean_on_site_force_constant_N_per_m": {"Ti": 205, "Si": 200, "N": 243}, "rms_displacement_along_one_axis_at_298_K_Å": {"Ti": 0.059, "Si": 0.06, "N": 0.059}, "rms_displacement_along_one_axis_at_0_K_Å": {"Ti": 0.039, "Si": 0.044, "N": 0.049}}, "structure": {"cell": {"a": 8.403}, "sites": [["Ti", "4a", 0, 0, 0], ["Ti", "24d", 0, 0.25, 0.25], ["Si", "4b", 0.5, 0.5, 0.5], ["N", "8c", 0.25, 0.25, 0.25], ["N", "24e", 0.2688, 0, 0]], "relaxed_in": "r²SCAN", "starting_structure": "an ordered model of a disordered alloy, made by putting other elements into a structure from the Materials Project or the Crystallography Open Database and relaxing it with the learned potential PET-OMat"}, "ground_state": {"method": "r²SCAN", "program": "dft", "energy_above_hull_meV_per_atom": 175, "magnetic_order": "none"}, "notes_on_the_results": {"notes": ["The zone's boundary is listed only where a wave doubles the cell. The softest mode there has 100% of its kinetic energy on Ti. Ti moves furthest."]}, "run_times": {"this_property": ["r²SCAN single point (16 atoms, 864 k-points): 17 s on 4 vCPUs (AMD EPYC).", "r²SCAN single point, 17 runs: from 43 s (16 atoms, 864 k-points) to 2.3 min (32 atoms, 432 k-points) on 16 vCPUs (AMD EPYC), summing to 26 min.", "phonopy, phonon spectrum and thermal properties from given force constants (16 atoms): 2 s on 4 vCPUs (AMD EPYC).", "phonopy, phonon density of states from given force constants (16 atoms): 2 s on 4 vCPUs (AMD EPYC).", "phonopy, phonon dispersion from given force constants (16 atoms): 2 s on 4 vCPUs (AMD EPYC).", "Together these used 7.1 vCPU-hours."]}}